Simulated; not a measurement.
{"formula": "ScNi2Ir", "space_group": "P4/mmm", "property": "magnetic ground state among collinear orders", "method": {"name": "r²SCAN", "program": "dft", "known_error": "On metals of V to Ni other than oxides and halides in our tests, it told rightly whether a magnet has a net moment or is an antiferromagnet in 82 of 96, made strong magnets' net moments 14% too large on average, and gave moments to 13 of 22 that have no magnetic order. Its competing phases and elements may have used any of our builds. Put on one zero, their energies agreed within 0.13 meV per atom in nine of ten, but about one magnetic run in fifty ended in another state."}, "notes": ["The moments are spins alone, and a site's is that within a sphere whose radius is about 0.4 of its atom's shortest bond.", "The values with spin–orbit coupling rest on a further run, with no atom moved and the spins started along c. All the others leave it out.", "Moments that are too large can reverse the polarisation's sign, as they do in iron.", "In our tests r²SCAN made most magnetic metals' net moments too large, a few by over half. A weak moment can be several times too large, and even a large one may not be real."], "caution": "Some of these results are doubtful; see the notes after them.", "values": {"magnetic_order": "ferromagnetic", "kind_of_order_is_decided_in_this_method": true, "net_moment_μB_per_formula_unit": 0.96, "magnetisation_T": 0.21, "site_moments_μB": {"Sc": -0.08, "Ni": 0.5, "Ir": 0.2}, "spin_polarisation_at_fermi_level_percent": -31, "with_spin_orbit": {"sizes_of_spin_moments_μB": {"Ni": 0.49, "Ir": 0.2}, "net_spin_moment_μB_per_formula_unit": 0.93}, "without_it_on_the_same_k_points": {"sizes_of_spin_moments_μB": {"Ni": 0.5, "Ir": 0.2}, "net_spin_moment_μB_per_formula_unit": 0.95}, "list_of_orders": [{"order": "parallel spins", "energy_meV_per_magnetic_atom": 0}, {"order": "spins opposed in 1/4 of the Ni–Ni pairs at 2.66 Å and half at 3.77 Å (0.3 μB on Ni and no moment on Ir)", "energy_meV_per_magnetic_atom": 28}, {"order": "spins opposed in none of the Ni–Ni pairs at 2.66 Å and 1/3 at 3.77 Å (0.2 μB on Ni and no moment on Ir)", "energy_meV_per_magnetic_atom": 30}, {"order": "no moments", "energy_meV_per_magnetic_atom": 31}]}, "structure": {"cell": {"a": 3.765, "c": 3.783}, "sites": [["Sc", "1a", 0, 0, 0], ["Ni", "2e", 0, 0.5, 0.5], ["Ir", "1c", 0.5, 0.5, 0]], "relaxed_in": "r²SCAN", "starting_structure": "a calculated one from the Alexandria database"}, "ground_state": {"method": "r²SCAN", "program": "dft", "energy_above_hull_meV_per_atom": 84}, "notes_on_the_results": {"notes": ["By their coarse meshes of k-points, the list's energies can be several meV off.", "The polarisation is averaged over about 0.1 eV, and is negative since it favours the minority spin.", "This is the lowest state found from 11 collinear starts. The list's distances and energies, per Ni, are from rougher runs with fewer k-points, on the structure relaxed from parallel spins. With the two compared states relaxed and with the full k-points, the best other state of short period (spins opposed in none of the pairs at 2.66 Å and 1/3 at 3.77 Å) lies 30 meV per Ni higher. An order that turns over less often, as with two layers up and two down, or unevenly, as with one spin in four, lies closer to parallel spins, at +28 meV per Ni in the rougher runs, but isn't counted as the best other state."]}}